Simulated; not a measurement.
{"material": "YAs on CdZnTe₂(001)", "family": "semiconductors under one contact", "design": {"semiconductor": "CdZnTe2", "face": "(001)", "contact": "YAs"}, "name": "YAs on CdZnTe₂(001)", "semiconductor": "CdZnTe2", "semiconductor_face": "(001)", "contact": "YAs", "contact_structure": "rock salt", "contact_space_group": "Fm-3m", "spin": "none, so any magnetic order is left out", "terminating_element": null, "segregated_element": null, "method": "Periodic cells of alternating semiconductor and contact, each with two interfaces and its own orientation of the contact, which takes the strain. The learned potential PET-MAD chose each cell's endings and arrangement. Our DFT code then relaxed all but the semiconductor's middle in r²SCAN (PAW, 480 eV). A barrier joins r²SCAN's Fermi level to the bulk's HSE06 band edges through the electrostatic potential in that middle, with spin–orbit coupling in the valence edge. It and the interface energy are means of the cell's two interfaces. The interface energy is against the bulk semiconductor and the strained contact, whose strain energy is the learned potential's, at the chemical potentials given, which are in the middle of any range that is left free, and against the pure element for any added atoms. That with no reservoir has each cell at the potentials that favour it least, of those that the two crystals allow with the difference between the two mixed elements held as given. A relaxation has settled once its forces are under 0.12 eV/Å and the next step promises under 0.03 eV, or once they are under 0.35 eV/Å and two steps have gained under 0.03 eV.", "check_against_measurements": {"summary": "The calculated electron barriers were compared with 84 published values, for cleanly laid metals and a few silicides on 16 semiconductors, and their difference between two semiconductors under one contact was 0.42 eV off (root mean square), or 0.38 eV without two partly finished cases. Diamond, SiC, GaN and ZnO were then set aside, as their barriers had been 0.6 to 1.2 eV off in separate checks of changing the contact, and on the other eleven it was 0.30 eV off, against 0.58 eV for predicting none, with barriers that were 0.16 eV too low on average, and nearly 0.4 eV on ZnS, ZnTe and CdTe. The difference between two contacts on one III–V crystal was worse than predicting none, and so was that between two nitrides or other such compounds on Si or Ge. On Ge, counting a later comparison, six of the seven contacts that were calculated under 0.35 eV measure 0.49 to 0.60. The ordered alloys, InAs, GaSb, AlSb, AlP, BP, BAs, BeTe, CdSe, the polar faces of CdS, compound contacts on any of these but Si and Ge, hole barriers, interface energies and the effect of changing the face are unchecked.", "properties": {"electron barrier": {"bar": "missed, with an error in a change of 0.42 eV, against a bar of 0.40 and 1.50 for predicting no change, once two partly finished cases are counted", "least_change_taken_as_resolved": "0.45 eV"}}, "failed": {"a barrier's change between two contacts on one III–V crystal": "an error in a change of 0.22 eV, against a bar of 0.40 and 0.17 for predicting no change", "a barrier's change between two nitrides or other such compounds on Si or Ge": "an error in a change of 0.36 eV, against a bar of 0.40 and 0.26 for predicting no change"}}, "notes": ["arsenic's chemical potential is against its layers as r²SCAN relaxed them, which lie much further apart than in grey arsenic", "every interface is clean and at 0 K; the search lets the outer 3 to 4 Å of each crystal mix, which for a reactive metal can take up most or all of the contact, as that may be only 11 Å thick", "the search is short and can miss the lowest arrangement, and the barriers have no image lowering or band bending", "the k-mesh is shifted to leave out the zone's centre, so states at a band's very edge aren't sampled; a negative barrier means that the Fermi level lies in the band, and its size is rough", "VASP supplied the band edges' small steps from the k-mesh to the true extrema, and the spin–orbit shift", "the two mixed elements' chemical potentials differ as the energies of formation of CdTe and ZnTe do, or as nearly as the contact allows", "CdZnTe₂ is an ordered crystal, which stands for the alloy with equal parts", "a parent compound's calculated gap is 0.2 to 0.4 eV too narrow, so this crystal's is probably narrower than the real alloy's"], "caution": "Some of these results are doubtful; see the notes after them.", "electron_barrier_eV": 1.18, "hole_barrier_eV": 0.3, "hse06_band_gap_eV": 1.48, "interface_energy_J_per_m2": 0.23, "interface_energy_with_no_reservoir_J_per_m2": 1.3, "values_are": "means over the cells", "cells_without_a_result": 0, "barrier_standard_error_eV": 0.33, "barrier_standard_error_is": "from the difference between a cell's two interfaces", "chemical_potentials_against_the_elements_eV": {"Cd": -0.56, "Zn": -0.56, "Te": -0.56, "Y": -1.83, "As": -1.83}, "cells": [{"contact_face": "(100)", "contact_strains_percent": [-3.0, -3.0], "area_angstrom2": 79.8, "formula": "As22Cd16Te38Y26Zn16", "electron_barrier_eV": 1.18, "hole_barrier_eV": 0.3, "interface_energy_J_per_m2": 0.23, "rough_electron_barriers_at_the_semiconductors_upper_and_lower_faces_from_the_field_in_its_middle_eV": [0.85, 1.51], "k_mesh": [4, 4, 1], "largest_force_eV_per_angstrom": 0.042, "relaxation_settled": true, "thickest_mixed_layer_angstrom": 3.1, "contact_atoms": 48, "contact_atoms_over_3.6_angstrom_from_the_semiconductors": 34, "structure_from_the_learned_potential": {"lattice_angstrom": [[8.936, 0.0, 0.0], [0.0, 8.936, 0.0], [-0.274, -1.876, 43.637]], "species": ["Y", "As", "As", "Y", "Y", "Y", "Y", "As", "As", "As", "Y", "As", "As", "As", "Y", "Y", "Te", "Y", "Y", "Te", "Te", "Te", "Te", "Cd", "Cd", "Cd", "Cd", "Te", "Te", "Te", "Te", "Zn", "Zn", "Zn", "Zn", "Te", "Te", "Te", "Te", "Cd", "Cd", "Cd", "Cd", "Te", "Te", "Te", "Te", "Zn", "Zn", "Zn", "Zn", "Te", "Te", "Te", "Te", "Cd", "Cd", "Cd", "Cd", "Te", "Te", "Te", "Te", "Zn", "Zn", "Zn", "Zn", "Te", "Te", "Te", "Te", "Cd", "Cd", "Cd", "Cd", "Te", "Te", "Te", "Te", "Zn", "Zn", "Zn", "Zn", "Te", "Te", "Y", "Te", "Te", "As", "Y", "Te", "Y", "Y", "Y", "As", "As", "As", "Y", "Y", "As", "As", "Y", "As", "Y", "As", "Y", "As", "Y", "Y", "Y", "Y", "Y", "Y", "As", "As", "As", "As", "As"], "cartesian_positions_angstrom": [[3.974, 5.777, -18.765], [1.287, 6.673, -18.738], [6.634, 4.882, -18.728], [7.508, 7.568, -18.73], [2.168, 0.425, -18.717], [0.377, 3.958, -18.736], [5.735, 2.204, -18.695], [3.053, 3.096, -18.634], [8.428, 1.292, -18.623], [4.827, 8.469, -18.601], [1.151, 6.559, -15.944], [7.567, 7.516, -15.897], [5.7, 2.31, -15.834], [0.399, 3.906, -15.843], [6.767, 4.856, -15.754], [3.03, 3.098, -15.611], [4.001, 5.873, -15.614], [8.283, 1.294, -15.595], [5.048, 8.61, -15.553], [2.136, 0.32, -15.044], [6.646, 0.179, -12.862], [6.916, 4.781, -12.642], [2.963, 4.098, -12.628], [0.601, 5.213, -11.828], [6.516, 2.383, -11.201], [6.477, 7.028, -10.884], [2.292, 2.496, -10.513], [8.935, 6.682, -9.4], [8.785, 2.227, -9.31], [4.141, 6.734, -9.419], [4.62, 2.219, -9.107], [0.023, -0.025, -7.852], [-0.02, 4.51, -7.852], [4.477, -0.165, -7.843], [4.489, 4.632, -7.872], [6.702, 8.936, -6.376], [6.702, 4.468, -6.376], [2.234, 0.0, -6.376], [2.234, 4.468, -6.376], [6.702, 6.702, -4.653], [6.702, 2.234, -4.653], [2.234, 6.702, -4.653], [2.234, 2.234, -4.653], [8.936, 6.702, -2.929], [0.0, 2.234, -2.929], [4.468, 6.702, -2.929], [4.468, 2.234, -2.929], [0.0, 0.0, -1.464], [0.0, 4.468, -1.464], [4.468, 0.0, -1.464], [4.468, 4.468, -1.464], [6.702, 8.936, 0.0], [6.702, 4.468, 0.0], [2.234, 0.0, 0.0], [2.234, 4.468, 0.0], [6.702, 6.702, 1.724], [6.702, 2.234, 1.724], [2.234, 6.702, 1.724], [2.234, 2.234, 1.724], [8.936, 6.702, 3.447], [0.0, 2.234, 3.447], [4.468, 6.702, 3.447], [4.468, 2.234, 3.447], [0.0, 0.0, 4.912], [0.0, 4.468, 4.912], [4.468, 0.0, 4.912], [4.468, 4.468, 4.912], [6.702, 8.936, 6.376], [6.702, 4.468, 6.376], [2.234, 0.0, 6.376], [2.234, 4.468, 6.376], [6.688, 6.714, 8.108], [6.724, 2.24, 8.1], [2.272, 6.677, 8.106], [2.185, 2.241, 8.079], [0.028, 6.764, 9.787], [4.437, 2.328, 9.774], [8.929, 2.111, 9.838], [4.49, 6.624, 9.923], [8.671, 4.482, 10.991], [4.217, 0.046, 10.98], [4.272, 4.387, 11.536], [0.79, 7.313, 12.404], [6.589, 3.99, 12.811], [1.828, 4.744, 12.814], [8.929, 1.968, 12.931], [2.603, 0.272, 12.964], [7.421, 8.335, 13.08], [0.137, 2.167, 15.9], [6.317, 2.916, 15.988], [7.265, 5.696, 16.073], [1.166, 4.798, 16.026], [2.818, 1.176, 16.061], [8.137, 8.471, 16.082], [3.744, 3.88, 16.134], [5.438, 0.296, 16.211], [1.836, 7.481, 16.233], [4.454, 6.621, 16.255], [0.112, 2.118, 18.999], [6.383, 3.012, 19.006], [1.006, 4.783, 19.017], [3.693, 3.882, 19.042], [2.774, 1.218, 19.056], [5.467, 0.337, 19.079], [8.142, 8.382, 19.073], [1.874, 7.477, 19.093], [4.576, 6.576, 19.106], [7.27, 5.688, 19.137], [8.143, 8.377, 22.016], [4.574, 6.585, 22.035], [1.005, 4.784, 21.958], [6.37, 2.998, 21.975], [2.787, 1.218, 21.998], [3.686, 3.899, 21.988], [0.11, 2.114, 21.966], [5.464, 0.325, 22.012], [1.891, 7.472, 22.043], [7.258, 5.692, 22.01]]}, "structure_relaxed_in_r2scan": {"lattice_angstrom": [[8.936, 0.0, 0.0], [0.0, 8.936, 0.0], [-0.277, -1.868, 43.672]], "species": ["Y", "As", "As", "Y", "Y", "Y", "Y", "As", "As", "As", "Y", "As", "As", "As", "Y", "Y", "Te", "Y", "Y", "Te", "Te", "Te", "Te", "Cd", "Cd", "Cd", "Cd", "Te", "Te", "Te", "Te", "Zn", "Zn", "Zn", "Zn", "Te", "Te", "Te", "Te", "Cd", "Cd", "Cd", "Cd", "Te", "Te", "Te", "Te", "Zn", "Zn", "Zn", "Zn", "Te", "Te", "Te", "Te", "Cd", "Cd", "Cd", "Cd", "Te", "Te", "Te", "Te", "Zn", "Zn", "Zn", "Zn", "Te", "Te", "Te", "Te", "Cd", "Cd", "Cd", "Cd", "Te", "Te", "Te", "Te", "Zn", "Zn", "Zn", "Zn", "Te", "Te", "Y", "Te", "Te", "As", "Y", "Te", "Y", "Y", "Y", "As", "As", "As", "Y", "Y", "As", "As", "Y", "As", "Y", "As", "Y", "As", "Y", "Y", "Y", "Y", "Y", "Y", "As", "As", "As", "As", "As"], "cartesian_positions_angstrom": [[3.978, 5.773, -18.785], [1.295, 6.668, -18.739], [6.635, 4.875, -18.758], [7.515, 7.561, -18.728], [2.173, 0.416, -18.755], [0.384, 3.95, -18.735], [5.738, 2.199, -18.688], [3.058, 3.083, -18.651], [8.437, 1.288, -18.639], [4.834, 8.459, -18.616], [1.163, 6.56, -15.944], [7.583, 7.512, -15.888], [5.701, 2.305, -15.822], [0.399, 3.91, -15.823], [6.77, 4.853, -15.79], [3.031, 3.09, -15.636], [4.005, 5.865, -15.636], [8.289, 1.293, -15.597], [5.058, 8.607, -15.526], [2.141, 0.32, -15.027], [6.671, 0.176, -12.852], [6.877, 4.767, -12.651], [2.932, 4.125, -12.634], [0.555, 5.193, -11.826], [6.511, 2.379, -11.184], [6.485, 7.012, -10.863], [2.286, 2.494, -10.522], [8.943, 6.701, -9.406], [8.786, 2.228, -9.31], [4.137, 6.734, -9.426], [4.606, 2.209, -9.108], [0.021, -0.014, -7.84], [-0.02, 4.525, -7.851], [4.479, -0.173, -7.842], [4.489, 4.636, -7.878], [6.702, 8.936, -6.376], [6.702, 4.468, -6.376], [2.234, 0.0, -6.376], [2.234, 4.468, -6.376], [6.702, 6.702, -4.653], [6.702, 2.234, -4.653], [2.234, 6.702, -4.653], [2.234, 2.234, -4.653], [8.936, 6.702, -2.929], [0.0, 2.234, -2.929], [4.468, 6.702, -2.929], [4.468, 2.234, -2.929], [0.0, 0.0, -1.464], [0.0, 4.468, -1.464], [4.468, 0.0, -1.464], [4.468, 4.468, -1.464], [6.702, 8.936, 0.0], [6.702, 4.468, 0.0], [2.234, 0.0, 0.0], [2.234, 4.468, 0.0], [6.702, 6.702, 1.724], [6.702, 2.234, 1.724], [2.234, 6.702, 1.724], [2.234, 2.234, 1.724], [8.936, 6.702, 3.447], [0.0, 2.234, 3.447], [4.468, 6.702, 3.447], [4.468, 2.234, 3.447], [0.0, 0.0, 4.912], [0.0, 4.468, 4.912], [4.468, 0.0, 4.912], [4.468, 4.468, 4.912], [6.702, 8.936, 6.376], [6.702, 4.468, 6.376], [2.234, 0.0, 6.376], [2.234, 4.468, 6.376], [6.679, 6.714, 8.1], [6.721, 2.242, 8.093], [2.266, 6.675, 8.102], [2.168, 2.24, 8.07], [0.02, 6.749, 9.776], [4.423, 2.348, 9.75], [8.921, 2.097, 9.837], [4.482, 6.636, 9.92], [8.676, 4.471, 10.974], [4.174, 0.069, 10.942], [4.26, 4.396, 11.525], [0.801, 7.34, 12.398], [6.58, 3.952, 12.792], [1.82, 4.767, 12.821], [8.94, 1.969, 12.963], [2.616, 0.279, 12.961], [7.439, 8.333, 13.103], [0.136, 2.16, 15.909], [6.313, 2.917, 16.028], [7.268, 5.695, 16.056], [1.159, 4.796, 16.066], [2.817, 1.185, 16.104], [8.146, 8.464, 16.115], [3.74, 3.882, 16.116], [5.433, 0.297, 16.185], [1.855, 7.478, 16.208], [4.471, 6.615, 16.292], [0.11, 2.123, 19.034], [6.38, 3.015, 19.017], [1.004, 4.787, 19.04], [3.691, 3.887, 19.051], [2.772, 1.223, 19.077], [5.469, 0.341, 19.082], [8.145, 8.387, 19.092], [1.875, 7.485, 19.091], [4.577, 6.578, 19.127], [7.267, 5.69, 19.153], [8.139, 8.378, 22.038], [4.576, 6.591, 22.053], [1.003, 4.787, 21.981], [6.368, 3.001, 22.001], [2.788, 1.224, 22.013], [3.684, 3.902, 21.997], [0.108, 2.117, 21.992], [5.463, 0.328, 22.024], [1.891, 7.475, 22.053], [7.26, 5.692, 22.024]]}}], "notes_on_the_results": {"notes": ["in cell 1 the two interfaces together are rich in the semiconductor's anions, as the search could choose among a face's endings and add atoms; a real contact with fewer to draw on could have another barrier", "at hole barriers under −0.02 eV the Fermi level is inside r²SCAN's own valence band, whose holes may hold the barrier up", "in its cell the two crystals have mixed, so the interface isn't abrupt: the barrier there is that of the mixed layer found, and not of the contact's own crystal and face, and the interface energy includes the heat of that reaction, as far as this thin cell and short search let it go", "the search could add or remove atoms at the chemical potentials given, as if from a reservoir, and the interface energy includes what that gained; had the two crystals been their only source, with pure elements left over or the alloy's proportions shifted, the same cells would give 1.30 J/m², or less if those elements reacted in turn", "along (001) this ordered alloy is a stack of pure planes, and the search tried only three of each face's four endings, so which parent compound's layer meets the contact, and a surplus of up to a plane, may come from that limit or from only a slight preference"]}, "run_times": ["structure search with the learned potential PET-MAD (118 atoms): 694 s on 16 vCPUs (AMD EPYC).", "r²SCAN relaxation in our DFT code (118 atoms): 195 s on 16 vCPUs (Intel Xeon).", "r²SCAN single point in our DFT code (118 atoms): 215 s on 60 vCPUs (AMD EPYC)."]}